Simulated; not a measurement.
{"formula": "Sr3Ga2O6", "space_group": "I4/mmm", "property": "vacancy", "of": {"defect": "O vacancy", "site": ["O", "8g", 0, 0.5, 0.0845], "charge": 0}, "method": {"name": "r²SCAN supercell, relaxed in a fixed cell", "program": "dft", "known_error": "In 25 pure metals the vacancy's energy was 0.3 eV from the measured one on average and up to 1.1 eV off, and O's in twelve oxides 0.8 eV and up to 1.9; no alloy or metallic compound was checked, and of magnetic compounds only two oxides, whose O vacancies were 0.3 and 0.9 eV too high."}, "notes": ["It is in a supercell of 99 atoms that repeats every 11.6 Å.", "In the compound the chemical potential of O is at most its element's, and wherever it is lower, the vacancy costs less by as much.", "Only the neutral defect was calculated, though in a crystal with a gap a charged one may cost less.", "An element's sites are numbered in the order in which the structure lists them.", "The remaining notes are on the crystal's structure and ground state.", "The gap in r²SCAN is typically 20 to 30% too narrow, by our tests."], "values": {"formation_energy_with_its_atom_put_in_its_element_eV": 4.68, "the_same_with_no_atom_moved_eV": 4.86, "element_as": "O₂ molecules", "change_of_net_moment_muB": 0.0}, "structure": {"cell": {"a": 3.851, "c": 20.169}, "sites": [["Sr", "2a", 0, 0, 0], ["Sr", "4e", 0, 0, 0.1816], ["Ga", "4e", 0, 0, 0.3962], ["O", "4e", 0, 0, 0.3037], ["O", "8g", 0, 0.5, 0.0845]], "relaxed_in": "r²SCAN", "starting_structure": "a calculated one from the Open Quantum Materials Database"}, "ground_state": {"method": "r²SCAN", "program": "dft", "energy_above_hull_meV_per_atom": 16, "magnetic_order": "none"}, "notes_on_the_results": {"notes": ["Of the sites that DFT relaxed, the cheapest is O2.", "Relaxing moves the nearest atoms: 2 Ga by under 0.01 Å.", "The crystal's gap in r²SCAN is 1.78 eV, and the vacancy leaves 2.0 electrons in it, about 1.4 eV above the valence band.", "A learned potential (PET-OMat) gave DFT its first guess, and found no other low minimum by pushing the atoms around this vacancy. A further site was relaxed only with that potential, which puts O1 higher, though it can misrank them."]}, "run_times": {"this_property": ["The learned potential PET-OMat, relaxations of a supercell with a vacancy (98 atoms, 2 defect positions): 64 s on 16 vCPUs (AMD EPYC).", "r²SCAN relaxation in a fixed cell, 2 runs (9 k-points): 55 s (99 atoms, 4 steps) and 78 s (98 atoms, 8 steps) on 16 vCPUs (AMD EPYC).", "r²SCAN single point, 4 runs (98 atoms): from 36 s (9 k-points) to 82 s (16 k-points) on 16 vCPUs (AMD EPYC), summing to 4.3 min.", "r²SCAN single point, 2 runs (11 atoms): 10 s (144 k-points) and 10 s (81 k-points) on 4 vCPUs (AMD EPYC).", "Together these used 2.0 vCPU-hours.", "Its runs, timed or not, include those on the perfect crystal, but not any shared ones behind its element's energy."]}}